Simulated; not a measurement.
{"property": "hyperfine couplings of a paramagnetic defect, as ESR and ENDOR would see them", "host": "rutile GeO₂", "formula": "GeO2", "defect": "Mn on a site of Ge", "symbol": "Mn_Ge", "charge": 0, "spin_S": "3/2", "method": "Every coupling is calculated by DFT, and not measured, in the plane-wave PAW program VASP 6.6.1 (a patched build), with the tensors as in Szász, Hornos, Marsman and Gali (Phys. Rev. B 88, 075202). Each is under its method's name: the screened hybrid HSE06; DD-PBE0, an unscreened hybrid with a share of 1/ε∞ = 0.249 of exact exchange (with ε∞ from r²SCAN in our DFT code); the meta-GGA r²SCAN; or the GGA PBEsol. With less exact exchange a trapped carrier tends to spread further. The cell has 144 sites, on r²SCAN's lattice from our DFT code, with the Γ point alone, a cutoff of 400 eV and the PAW files Ge_d_GW, Mn_pv and O. The starting structure and the spin came from an earlier search over sites, shapes and spins, in r²SCAN and HSE06 in our DFT code. HSE06 relaxed it at that spin, aiming at forces under 0.05 eV/Å. Each method was then made self-consistent at that one structure and spin, from HSE06's orbitals. The contact term includes VASP's perturbative term for the core's polarisation at Mn and O, which VASP finds with a GGA's potential in every method. It leaves out the frozen core's polarisation at Ge. No zero-field splitting is given, since this method can't give one for spins on heavier atoms or on separate anions. The calculation is scalar-relativistic, with no spin–orbit coupling, and so has no g shift and no orbital term. It has no vibrations either. Nuclear spins, moments and abundances are from EasySpin's table, after Stone (IAEA INDC(NDS)-0658 and 0650).", "lab_check": "For transition-metal guests' own nuclei, the method missed its check against 28 measured couplings: HSE06's median error in a coupling's size was 39%, with 8 within 30%. DD-PBE0's was 39%, r²SCAN's 51% and PBEsol's 48%. Even the 16 d³ and d⁵ ions of V to Fe, which have little orbital moment, were all too small in size in HSE06, by 30 to 57%. The 5 d⁷ and d⁸ ions of Co, Ni and Cu, whose orbital term is left out, were all too large, by 15 to 216%. For nuclei other than transition-metal guests' own, the method passed its check against 73 measured couplings of 45 centres: HSE06's median error in a coupling's size was 7%, with 65 within 30%. DD-PBE0's was 7%, r²SCAN's 10% and PBEsol's 19%. HSE06's median error in 16 measured quadrupole couplings' sizes was 8%, and 58 of 71 centres had the point group of their source's model. Signs weren't checked, and many of the measured values were read from abstracts or from others' tables. Another 8 measured centres have no finished calculation.", "known_error": "In tests in HSE06 on a few centres, the largest coupling of the atom with the most spin changed by up to 7% in a cell twice as large (5 centres, in SiC, AlN, Si₃N₄ and HfO₂), by up to 3% with a higher cutoff and finer grids (9 centres), and by under 1% when relaxed further (10). In the first two of those tests, weaker couplings changed by up to 11% and 6%. All of those were at the Γ point. For five more centres in smaller cells of InGaZnO₄, In₂O₃ and ZnO, three of them at a mean-value point, the higher cutoff and finer grids changed none by over 4%. In narrower gaps the spin reaches further, and the errors are larger: for Se⁺ in Si, in PBEsol, 512 sites on a mesh changed the nearest Si's coupling by about 20%, and a weaker one by over a factor of two. Each PAW file was tested on a few small radicals or free ions, against all-electron X2C in PySCF in the same functional, with the coupling's operator by our own code. Each isotope below has VASP's error in a for the worst test with s-like spin, and for the worst with pure p or d spin, whose a comes from polarisation alone, where there was such a test. Those errors are percentages of the all-electron HSE06 value, and a positive one lies on the side away from zero. With p or d spin, much of r²SCAN's and PBEsol's difference from HSE06 in a is this error in the core's treatment, so b and the atoms' spins compare the functionals more fairly. The field gradients weren't tested in that way. Quadrupole couplings of B, Zn, Ga, Ge and In may be somewhat off. Searching 47 defects again, with three times the random moves, found a state that was over 0.1 eV lower at 5 of their 154 stable charges (3%), all in oxides.", "definitions": "Couplings are for H = S·A·I, with the state's whole spin S, and include the sign of the isotope's magnetic moment. The isotropic part a is the contact term. The axial part b is half of the dipolar principal value of largest size, so an axial tensor has a + 2b along its axis and a − b across it. At g = 2, 28.0 MHz splits a line by 1 mT. Vzz is the electric field gradient's principal value of largest size, and η is |Vxx − Vyy|/|Vzz|. In the methods other than HSE06, b and Vzz are from the principal values whose axes lie nearest to HSE06's. An atom's spin is the net spin, in electrons, of all the space that is nearer to it than to any other atom, so a vacancy's is shared among its neighbours. The parts by angular momentum are those within its PAW sphere, which misses much of a diffuse orbital and can take in some of a neighbour's. Places are in Å from the defect's middle. They and the axes are in the Cartesian frame of the primitive cell below. A small v is a vacancy.", "notes": ["Spin lies in the d shell of Mn. Except in high-spin d⁵ and octahedral d³, the missing orbital term can change its couplings by up to a factor of three, or even their sign."], "structure_in_HSE06": {"in_words": "One Mn lies on a 6-fold site of Ge, with 6 O at 1.88 to 1.91 Å.", "atoms_as_element_x_y_z_spin": ["Mn 0.00 0.00 0.00 2.93", "O -0.85 -0.85 1.44 0.01", "O 0.85 0.85 1.44 0.01", "O -0.85 -0.85 -1.44 0.01", "O 0.85 0.85 -1.44 0.01", "O 1.35 -1.35 0.00 0.00", "O -1.35 1.35 0.00 0.00"]}, "spin_on_all_atoms_by_element": {"HSE06": {"Ge": 0.03, "Mn": 2.93, "O": 0.05}, "DD-PBE0": {"Ge": 0.03, "Mn": 2.92, "O": 0.05}, "r²SCAN": {"Ge": 0.03, "Mn": 2.8, "O": 0.17}, "PBEsol": {"Ge": 0.03, "Mn": 2.67, "O": 0.3}}, "isotopes": {"⁵⁵Mn": {"I": "5/2", "γ/2π_MHz/T": 10.529, "Q_barn": 0.33, "natural_abundance_percent": 100.0, "tests_on_radicals": {"with pure d spin": {"all_electron_a_in_HSE06_MHz": -291, "VASP's_error_percent": {"HSE06": -9, "r²SCAN": 13, "PBEsol": 0}}}}, "¹⁷O": {"I": "5/2", "γ/2π_MHz/T": -5.774, "Q_barn": -0.0256, "natural_abundance_percent": 0.038, "tests_on_radicals": {"with s-like spin": {"all_electron_a_in_HSE06_MHz": -275, "VASP's_error_percent": {"HSE06": 3, "r²SCAN": 15, "PBEsol": 6}}, "with pure p spin": {"all_electron_a_in_HSE06_MHz": -58.8, "VASP's_error_percent": {"HSE06": 5, "r²SCAN": 69, "PBEsol": 19}}, "VASP's_error_in_b_in_HSE06_percent": 2}}, "⁷³Ge": {"I": "9/2", "γ/2π_MHz/T": -1.49, "Q_barn": -0.19, "natural_abundance_percent": 7.73, "tests_on_radicals": {"with s-like spin": {"all_electron_a_in_HSE06_MHz": -209, "VASP's_error_percent": {"HSE06": -3, "r²SCAN": -4, "PBEsol": 0}}, "with pure p spin": {"all_electron_a_in_HSE06_MHz": -60.2, "VASP's_error_percent": {"HSE06": -12, "r²SCAN": -18, "PBEsol": 1}}, "VASP's_error_in_b_in_HSE06_percent": -1}}}, "about_the_shells": "No symmetry was imposed on the runs. The approximate point group has those of the crystal's operations that keep the nearby atoms within 0.07 Å (0.2 Å in a flexible network, if its bonds match), and the main spins and their couplings within 15%, in HSE06 or on a mesh if one was run. Spins and tensors are averaged over it, since the supercell and its k-point often have less symmetry than the defect. Where they split like nuclei by more than that, the group found is too low. A shell is the nuclei of one element that lie about as far from the defect's middle and whose principal values match within about 5% of the largest, by symmetry or by chance. Its values are their mean, and its place, neighbours and axis are those of one of them. Only the defect's own atoms, those with the most spin and the most strongly coupled are given, and none that lies nearly as close to the defect's image in the next cell. The values are for one frozen structure, whose spin can be gathered on fewer atoms than ESR finds. A real centre that hops or tunnels between like distortions shows their average, and one on another of the host's sites may differ.", "approximate_point_group": "D2h", "shells": [{"nucleus": "⁵⁵Mn", "count": 1, "role": "the defect's own and the one with the most spin in HSE06", "place_Å": "0.00 0.00 0.00", "neighbours": "6 O at 1.88 to 1.91 Å", "spin_on_each_atom": {"HSE06": 2.928, "DD-PBE0": 2.923, "r²SCAN": 2.797, "PBEsol": 2.668}, "spin_in_its_sphere_in_HSE06": {"s": 0.016, "p": 0.03, "d": 2.895}, "isotropic_a_MHz": {"HSE06": -124, "DD-PBE0": -125, "r²SCAN": -108, "PBEsol": -115}, "core's_part_of_a_in_HSE06_MHz": -253, "axial_b_MHz": {"HSE06": 5.38, "DD-PBE0": 5.38, "r²SCAN": 4.87, "PBEsol": 5.95}, "principal_values_in_HSE06_MHz": [-132, -127, -113], "axis_of_b_in_HSE06": "0.71 0.71 0.00", "quadrupole_coupling_eQVzz/h_MHz": {"HSE06": -13.8, "DD-PBE0": -13.8, "r²SCAN": -13.6, "PBEsol": -9.46}, "η_in_HSE06": 0.29}, {"nucleus": "¹⁷O", "count": 2, "place_Å": "-1.35 1.35 0.00", "from_the_nearest_atom_with_the_most_spin_Å": 1.91, "neighbours": "2 Ge at 1.88 Å and 1 Mn at 1.91 Å", "spin_on_each_atom": {"HSE06": -0.001, "DD-PBE0": 0.0, "r²SCAN": 0.014, "PBEsol": 0.025}, "spin_in_its_sphere_in_HSE06": {"s": -0.001, "p": -0.011}, "isotropic_a_MHz": {"HSE06": 2.72, "DD-PBE0": 2.72, "r²SCAN": 0.7, "PBEsol": 1.74}, "core's_part_of_a_in_HSE06_MHz": -0.43, "axial_b_MHz": {"HSE06": 2.25, "DD-PBE0": 2.22, "r²SCAN": 1.86, "PBEsol": 1.87}, "principal_values_in_HSE06_MHz": [7.21, 2.54, -1.6], "quadrupole_coupling_eQVzz/h_MHz": {"HSE06": 8.08, "DD-PBE0": 8.07, "r²SCAN": 7.79, "PBEsol": 7.61}, "η_in_HSE06": 0.15}, {"nucleus": "¹⁷O", "count": 4, "place_Å": "-0.85 -0.85 1.44", "from_the_nearest_atom_with_the_most_spin_Å": 1.88, "neighbours": "2 Ge at 1.87 to 1.91 Å and 1 Mn at 1.88 Å", "spin_on_each_atom": {"HSE06": 0.011, "DD-PBE0": 0.012, "r²SCAN": 0.032, "PBEsol": 0.05}, "spin_in_its_sphere_in_HSE06": {"s": -0.001, "p": -0.003}, "isotropic_a_MHz": {"HSE06": 0.81, "DD-PBE0": 0.82, "r²SCAN": -1.16, "PBEsol": 0.27}, "core's_part_of_a_in_HSE06_MHz": 0.02, "axial_b_MHz": {"HSE06": -3.13, "DD-PBE0": -3.12, "r²SCAN": -3.14, "PBEsol": -3.58}, "principal_values_in_HSE06_MHz": [7.05, -5.45, 0.84], "quadrupole_coupling_eQVzz/h_MHz": {"HSE06": 7.73, "DD-PBE0": 7.72, "r²SCAN": 7.4, "PBEsol": 7.11}, "η_in_HSE06": 0.13}, {"nucleus": "⁷³Ge", "count": 2, "place_Å": "0.00 0.00 2.87", "from_the_nearest_atom_with_the_most_spin_Å": 2.87, "neighbours": "6 O at 1.87 to 1.91 Å", "spin_on_each_atom": {"HSE06": 0.006, "DD-PBE0": 0.006, "r²SCAN": 0.007, "PBEsol": 0.008}, "spin_in_its_sphere_in_HSE06": {"s": 0.005, "p": 0.004}, "isotropic_a_MHz": {"HSE06": -5.54, "DD-PBE0": -5.54, "r²SCAN": -6.28, "PBEsol": -7.22}, "axial_b_MHz": {"HSE06": -0.25, "DD-PBE0": -0.25, "r²SCAN": -0.25, "PBEsol": -0.27}, "principal_values_in_HSE06_MHz": [-6.04, -5.31, -5.27], "axis_of_b_in_HSE06": "0.00 0.00 1.00", "quadrupole_coupling_eQVzz/h_MHz": {"HSE06": 17.5, "DD-PBE0": 17.5, "r²SCAN": 16.0, "PBEsol": 15.4}, "η_in_HSE06": 0.84}, {"nucleus": "¹⁷O", "count": 4, "place_Å": "-1.35 1.35 2.87", "from_the_nearest_atom_with_the_most_spin_Å": 3.45, "neighbours": "3 Ge at 1.87 to 1.91 Å", "spin_on_each_atom": {"HSE06": 0.004, "DD-PBE0": 0.004, "r²SCAN": 0.005, "PBEsol": 0.007}, "spin_in_its_sphere_in_HSE06": {"p": 0.003}, "isotropic_a_MHz": {"HSE06": -1.33, "DD-PBE0": -1.33, "r²SCAN": -1.62, "PBEsol": -1.91}, "core's_part_of_a_in_HSE06_MHz": 0.14, "axial_b_MHz": {"HSE06": -0.34, "DD-PBE0": -0.34, "r²SCAN": -0.36, "PBEsol": -0.4}, "principal_values_in_HSE06_MHz": [-2.02, -1.05, -0.92], "axis_of_b_in_HSE06": "-0.50 0.50 0.71", "quadrupole_coupling_eQVzz/h_MHz": {"HSE06": 8.0, "DD-PBE0": 7.99, "r²SCAN": 7.82, "PBEsol": 7.78}, "η_in_HSE06": 0.07}, {"nucleus": "⁷³Ge", "count": 4, "place_Å": "2.21 2.21 1.43", "from_the_nearest_atom_with_the_most_spin_Å": 3.43, "neighbours": "6 O at 1.87 to 1.91 Å", "spin_on_each_atom": {"HSE06": 0.002, "DD-PBE0": 0.002, "r²SCAN": 0.002, "PBEsol": 0.002}, "spin_in_its_sphere_in_HSE06": {"s": 0.001, "p": 0.001}, "isotropic_a_MHz": {"HSE06": -0.9, "DD-PBE0": -0.89, "r²SCAN": -0.94, "PBEsol": -1.02}, "axial_b_MHz": {"HSE06": -0.09, "DD-PBE0": -0.09, "r²SCAN": -0.09, "PBEsol": -0.1}, "principal_values_in_HSE06_MHz": [-1.08, -0.81, -0.81], "axis_of_b_in_HSE06": "0.66 0.66 0.35", "quadrupole_coupling_eQVzz/h_MHz": {"HSE06": 17.8, "DD-PBE0": 17.8, "r²SCAN": 16.5, "PBEsol": 16.0}, "η_in_HSE06": 0.74}, {"nucleus": "¹⁷O", "count": 2, "place_Å": "3.06 -3.06 0.00", "from_the_nearest_atom_with_the_most_spin_Å": 4.32, "neighbours": "3 Ge at 1.88 to 1.92 Å", "spin_on_each_atom": {"HSE06": -0.005, "DD-PBE0": -0.005, "r²SCAN": -0.004, "PBEsol": -0.004}, "spin_in_its_sphere_in_HSE06": {"p": -0.004}, "isotropic_a_MHz": {"HSE06": 0.32, "DD-PBE0": 0.32, "r²SCAN": 0.39, "PBEsol": 0.31}, "core's_part_of_a_in_HSE06_MHz": -0.25, "axial_b_MHz": {"HSE06": 0.24, "DD-PBE0": 0.23, "r²SCAN": 0.21, "PBEsol": 0.21}, "principal_values_in_HSE06_MHz": [0.8, 0.11, 0.06], "axis_of_b_in_HSE06": "0.71 -0.71 0.00", "quadrupole_coupling_eQVzz/h_MHz": {"HSE06": 8.1, "DD-PBE0": 8.08, "r²SCAN": 7.92, "PBEsol": 7.87}, "η_in_HSE06": 0.11}, {"nucleus": "¹⁷O", "count": 8, "place_Å": "3.56 -0.85 1.43", "from_the_nearest_atom_with_the_most_spin_Å": 3.93, "neighbours": "3 Ge at 1.88 to 1.91 Å", "spin_on_each_atom": {"HSE06": 0.001, "DD-PBE0": 0.001, "r²SCAN": 0.002, "PBEsol": 0.002}, "spin_in_its_sphere_in_HSE06": {"p": 0.001}, "isotropic_a_MHz": {"HSE06": -0.31, "DD-PBE0": -0.32, "r²SCAN": -0.38, "PBEsol": -0.39}, "core's_part_of_a_in_HSE06_MHz": 0.05, "axial_b_MHz": {"HSE06": -0.24, "DD-PBE0": -0.24, "r²SCAN": -0.26, "PBEsol": -0.29}, "principal_values_in_HSE06_MHz": [-0.79, -0.09, -0.06], "axis_of_b_in_HSE06": "0.92 -0.18 0.34", "quadrupole_coupling_eQVzz/h_MHz": {"HSE06": 8.02, "DD-PBE0": 8.01, "r²SCAN": 7.84, "PBEsol": 7.79}, "η_in_HSE06": 0.08}], "agreement_between_methods": {"about": "Each is against HSE06. The overlap is 1 − Σ|s − s′|/Σ(|s| + |s′|) over all atoms, and is 1 where their spins are the same. The counts and the mean are over the shells above that have a principal value of 5 MHz or more in HSE06, and the mean is of the changes' sizes, in the principal value whose axis lies nearest to that of HSE06's largest. DD-PBE0 has nearly HSE06's share of exact exchange in this host, so their agreement is little test.", "DD-PBE0": {"overlap_of_the_atoms'_spins": 1.0, "shells_with_the_same_sign_of_a": "4 of 4", "same_strongest_shell": true, "mean_change_in_the_largest_principal_value_percent": 1}, "r²SCAN": {"overlap_of_the_atoms'_spins": 0.96, "shells_with_the_same_sign_of_a": "3 of 4", "same_strongest_shell": true, "mean_change_in_the_largest_principal_value_percent": 26}, "PBEsol": {"overlap_of_the_atoms'_spins": 0.91, "shells_with_the_same_sign_of_a": "4 of 4", "same_strongest_shell": true, "mean_change_in_the_largest_principal_value_percent": 19}}, "host_crystal": {"space_group": "P4_2/mnm", "primitive_cell_Å": ["0.0000 0.0000 2.8701", "4.4116 0.0000 0.0000", "0.0000 4.4116 0.0000"], "supercell_matrix": [[3, 0, 2], [-3, 2, 0], [-3, 0, 2]], "nearest_image_Å": 12.3}, "run_times": ["a rough start in PBEsol or PBEsol+U, an HSE06 relaxation, and the couplings in HSE06 and then in the three other methods, in VASP (144 atoms): 8,664 s on 16 vCPUs (AMD EPYC)."]}